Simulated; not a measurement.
{"formula": "Cd2Ge2As3P", "space_group": "C2", "property": "point defect", "of": {"defect": "As vacancy", "site": ["As", "4c", 0.2505, 0.2608, 0.7244]}, "method": {"name": "DD-RSH-CAM supercell at one k-point, with the atoms held where r²SCAN+rVV10 left them after a search in PBEsol, and corrected for its size", "program": "VASP 6.6.1, with our DFT code for the band gap and the permittivities, and pydefect 0.10.1 for the correction", "known_error": "Seven anion vacancies' levels were 0.2 eV from measured ones on average."}, "notes": ["Those differ slightly, which adds to the error of any difference between the runs, and can by itself fail a check.", "Charges from +3 to −3 were calculated, in a supercell of 48 atoms whose images lie 10.9 Å apart. There, at one mean-value k-point, away from Γ, VASP relaxed 20 defect structures with PBEsol, and then, with r²SCAN+rVV10, the best at each charge that the defect held. A relaxation stops, often at its first step in the second functional, once it is predicted to gain under 4 meV more in the first or 8 meV in the second, and that gain is counted. One that runs out of steps may have up to 50 meV left. The size correction (after Kumagai and Oba) uses a static permittivity of 13.7 to 14.2 by axis, from our DFT code's perturbation theory with r²SCAN. That functional gives this crystal a direct gap of only 0.45 eV, so the permittivity is a rough one, from a coarse k-mesh that avoids the points of high symmetry. Of two sites it is on the one that is lowest at a charge of +3, by 0.05 eV in PBEsol. Its other charges were started only there, and on another site its levels may differ.", "VASP then ran DD-RSH-CAM on four of the defect's structures and on the perfect cell, with the atoms held. Those are the states that were stable in r²SCAN or might become so, and the hybrid hasn't tested any other charge. The valence-band top is the perfect cell's highest level, moved by r²SCAN's step from its k-point to the true top, and the gap of 0.9 eV is DD-RSH-CAM's by our DFT code. DD-RSH-CAM's share of exact exchange falls from 100% at short range to 8% at long range, which is the inverse of the crystal's electronic permittivity, and is half way between at 0.4 Å.", "Only the nearest neighbours are listed, so longer bonds may be left out."], "caution": "Some of these results are doubtful; see the notes after them.", "values": {"host_band_gap_eV": 0.88, "stable_charges": null, "transition_levels": [{"charges": "+1/0", "above_valence_band_eV": null, "below_conduction_band_eV": null}, {"charges": "0/-1", "above_valence_band_eV": null, "below_conduction_band_eV": null}]}, "structure": {"cell": {"a": 12.538, "b": 5.921, "c": 5.879, "beta": 117.47}, "sites": [["Cd", "4c", 0.1205, 0, 0.8608], ["Ge", "4c", 0.1236, 0.5125, 0.3781], ["As", "2a", 0, 0.2878, 0], ["As", "4c", 0.2505, 0.2608, 0.7244], ["P", "2b", 0, 0.7225, 0.5]], "relaxed_in": "r²SCAN+rVV10", "starting_structure": "a calculated one from the Open Quantum Materials Database"}, "ground_state": {"method": "r²SCAN+rVV10", "program": "our DFT code", "energy_above_hull_meV_per_atom": 2, "magnetic_order": "none"}, "notes_on_the_results": {"notes": ["A carrier is widely spread in the hybrid. In so small a cell its exchange with itself and the size correction then make its level too deep, so that isn't settled. In our tests such acceptors came out 0.15 to 0.35 eV deeper than measured.", "As the Fermi level rises through the gap, the defect's charge seems to go from +1 to 0, then −1. (+1/0) isn't settled, and came out 0.23 eV above the valence-band top and 0.65 eV below the conduction-band bottom. (0/−1) isn't settled, and came out 0.40 eV above the valence-band top and 0.48 eV below the conduction-band bottom.", "Counting from the valence-band top, the study from r²SCAN+rVV10's energies, in HSE06's gap of 0.8 eV, has (0/−1) at 0.18 eV. That puts (0/−1) 0.64 eV below HSE06's conduction-band bottom.", "At a charge of +1, its 2 nearest Ge (at first 2.43 Å away) move by 0.1 to 0.4 Å inwards, and its 2 nearest Cd (at first 2.63 Å away) move about 0.05 Å outwards. At a charge of 0, with one unpaired electron and 64% of the atoms' spin on two Ge, four As and one P, one Cd atom nearby moves 1.1 Å towards the site, and then has 2 As at 2.79 to 2.98 Å, 1 P at 2.80 Å and 2 Ge at 2.98 to 3.02 Å. At a charge of −1, its 2 nearest Ge (at first 2.43 Å away) move about 0.3 Å inwards, and its 2 nearest Cd (at first 2.63 Å away) move by 0.4 to 0.9 Å inwards.", "At a charge of +1 and 0 a carrier has a wide orbital, which in so small a cell gains up to 0.14 eV too much by exchange with itself, so it may be bound that much less.", "The remaining notes are on the crystal's structure and ground state.", "In r²SCAN+rVV10, a gap as narrow as this crystal's is often half the real one, or less."]}, "run_times": {"this_property": ["Our DFT code, r²SCAN DFPT permittivity and Born charges with their ground state (8 atoms, 200 k-points, further k-points of its own for the field's response): 14 min on 4 vCPUs (Intel Xeon 6975P-C).", "Our DFT code, RPA@r²SCAN dielectric matrix at one q-point with its ground state (8 atoms, 4 k-points, 808 empty bands, 150 eV screening cutoff): 18 s on 16 vCPUs (AMD EPYC).", "Our DFT code, DD-RSH-CAM single point (8 atoms, 75 k-points): 89 s on 16 vCPUs (AMD EPYC).", "Our DFT code, DD-RSH-CAM's screened stand-in single point with band energies (8 atoms, 75 k-points, bands at 2 k-points): 2.0 min on 16 vCPUs (AMD EPYC).", "Our DFT code, r²SCAN single point, 2 runs (8 atoms): 12 s (48 k-points) and 16 s (200 k-points) on 4 vCPUs (Intel Xeon 6975P-C).", "Our DFT code, r²SCAN single point with band energies, 3 runs (8 atoms): from 11 s (135 k-points, bands at 5 k-points) to 31 s (135 k-points, bands at 172 k-points) on 4 vCPUs, summing to 60 s.", "Our DFT code, HSE06 single point with band energies (8 atoms, 75 k-points, bands at 2 k-points): 69 s on 16 vCPUs (AMD EPYC).", "Our DFT code, r²SCAN DFPT permittivity and Born charges with their ground state (8 atoms, 50 k-points): 1.9 min on 16 vCPUs (AMD EPYC).", "Our DFT code, r²SCAN DFPT Γ-point phonons with their ground state (8 atoms, 50 k-points): 13 min on 16 vCPUs (AMD EPYC).", "pydefect, finite-size charge corrections, 24 runs: 2 to 3 s each on 4 vCPUs, summing to 59 s.", "Its runs, timed or not, include those on the perfect crystal, and the semilocal search for the defect's structures."]}}